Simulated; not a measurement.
{"formula": "In2SnBi2", "space_group": "C2/m", "property": "optical response and colour of a metal", "method": {"name": "r²SCAN+rVV10", "program": "dft", "known_error": "In our tests on 21 metals, its reflectance near 633 nm missed the measured one by 4 percentage points in the median, but by 19 to 28 in copper, TiN and AuAl₂, and in an earlier test by 38 in VN."}, "notes": ["The spectrum is that of independent particles, without local fields or spin–orbit coupling. The free electrons' damping isn't calculated, but taken as 0.1 eV. The transitions between bands are smeared by 0.1 eV, and their lifetimes, which would smooth peaks and dips, are left out.", "A reflectance is a flat surface's at normal incidence, and the colour is that of its mirror reflection in daylight. They and ε are means over polarisations. The film is free-standing and has that mean ε, and the sunlight is AM1.5G. The sphere is far smaller than the wavelength, and a value for a range is a mean over photon energy. The dip is the lowest clear local minimum from 390 to 750 nm, and its place is only rough.", "The lowest plasmon is taken as the first energy at which ε₁ rises through zero with an ε₂ under 2, or under 5 if that zero is sharp. The strongest peak of energy loss can lie far higher. Over 8 eV ε₁ often grazes zero, so the plasmon can be many eV wide, and another zero could have counted. Its energy hasn't been tested against measurement."], "values": {"unscreened_plasma_energy_of_free_electrons_eV": 8.31, "polarisation_of_plasmon_and_onset": "none, as they are those of the mean ε", "lowest_plasmon_eV": 12.04, "interband_onset_eV": null, "reflectance_percent": {"450 nm": 72, "550 nm": 73, "633 nm": 75, "650 nm": 76}, "permittivity_at_633_nm": {"ε1": -20, "ε2": 20}, "dip_in_reflectance": {"wavelength_nm": 440, "reflectance_percent": 72}, "interband_ε2": {"0.5 eV": 102, "0.75 eV": 42, "1 eV": 23, "1.25 eV": 22, "1.5 eV": 20, "2 eV": 19, "3 eV": 13, "5 eV": 2.4}, "plasmonic_quality_−ε1/ε2_at_633_nm": 1.0, "colour_CIELAB": {"L*": 89, "a*": 0, "b*": 1, "C*": 1}, "sunlight_absorbed_by_an_opaque_piece_percent": 18, "daylight_through_a_10_nm_film_percent": 17, "width_of_hyperbolic_range_eV": 0.0, "absorption_of_a_small_sphere_in_water_um2_per_um3": {"400 to 700 nm": 9.8, "700 to 1350 nm": 2.0}, "mean_interband_ε2_from_800_to_2500_nm": 34}, "structure": {"cell": {"a": 9.781, "b": 5.609, "c": 11.042, "beta": 105.94}, "sites": [["In", "4i", 0.0465, 0, 0.1424], ["In", "4i", 0.1423, 0, 0.4241], ["Sn", "4i", 0.2359, 0, 0.7077], ["Bi", "4i", 0.3385, 0, 0.0148], ["Bi", "4i", 0.4455, 0, 0.3348]], "relaxed_in": "r²SCAN+rVV10", "starting_structure": "a calculated one from the Alexandria database"}, "ground_state": {"method": "r²SCAN+rVV10", "program": "dft", "energy_above_hull_meV_per_atom": 124, "magnetic_order": "none"}, "notes_on_the_results": {"notes": ["The DFT code found the electrons' ground state again for the spectrum, with its own PAW datasets, at the structure that an earlier build had relaxed. The spectrum's ε₁ includes, at each photon energy, the part from the empty bands above those that are summed, and from the atoms' cores where their datasets allow that.", "With the transitions between bands, the lowest plasmon lies at 12.04 eV, where the mean ε₁ rises through zero and ε₂, with the free electrons' part, is 0.40.", "The mean ε₂ of the transitions between bands is already over 1 at 0.3 eV, the lowest energy that is looked at, so no onset is given. A clear window, in which it stays under 1 just above the plasmon, is looked for only where the plasmon lies under 5 eV.", "At 633 nm, by axis, ε is −28 + 16i nearly perpendicular to the ab plane, −15 + 22i along b and −15 + 21i at 4° from a. Depending on the polarisation, the reflectance runs from 70 to 84%, a contrast of 14 points.", "The absorption of a small sphere of it in water has no strong, clear peak between 0.5 and 5 eV, but rises to 78 μm² per μm³ by 5 eV. The sphere's plasmon needs ε₁ near −3.5 and a small ε₂."]}, "run_times": {"this_property": ["r²SCAN+rVV10 single point with independent-particle optics (10 atoms, 200 k-points, 79 empty bands, k·p interpolation between 100 of the k-points): 2.7 min on 16 vCPUs (Intel Xeon)."]}}